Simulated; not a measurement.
{"formula": "Zn(AsF6)F", "space_group": "Imma", "property": "lattice thermal conductivity", "of": {"temperature_K": 300}, "method": {"name": "the phonons' Boltzmann equation with three-phonon, four-phonon and isotope scattering, and wave-like tunnelling between branches, on forces from r²SCAN", "program": "The DFT code, phono3py 4.13 and FourPhonon 1.3, with our own scripts for the force constants", "known_error": "In our tests near 300 K, some in PBEsol, crystals that were too anharmonic for this method or had imaginary modes came out at 0.3 to 4 times the measured value."}, "notes": ["The crystal is taken as perfectly ordered, and any mixing of its elements on one kind of site, as in a solid solution, would usually lower the conductivity, and greatly if their masses differ widely.", "An element's sites are numbered in the order in which the structure lists them.", "Wavevectors q are in the reciprocal axes of the conventional cell.", "The remaining notes are on the crystal's structure and ground state.", "The gap of a halide in r²SCAN is typically 25 to 35% too narrow, by our tests."], "caution": "Some of these results are doubtful; see the notes after them.", "values": {"conductivity_W_per_m_K": null}, "structure": {"cell": {"a": 7.064, "b": 10.792, "c": 6.656}, "sites": [["Zn", "4c", 0.25, 0.25, 0.25], ["As", "4a", 0, 0, 0], ["F", "4e", 0, 0.25, 0.3457], ["F", "8h", 0, 0.0249, 0.7475], ["F", "16j", 0.1768, 0.1141, 0.0288]], "relaxed_in": "r²SCAN", "starting_structure": "a guess, made by putting other elements into another crystal's structure, and relaxing or resizing it with learned potentials"}, "ground_state": {"method": "r²SCAN", "program": "dft", "energy_above_hull_meV_per_atom": 1, "magnetic_order": "none"}, "notes_on_the_results": {"notes": ["The conductivity isn't settled, since at 300 K the calculated widths of its phonons are on average 11.1% of their frequencies, and we trust this perturbation theory only up to 8%. Without four-phonon scattering, whose calculated rates are unsure once they are so high, the mean width would be 3.4%. The fitted force constants give no imaginary phonon.", "The solution itself came to 0.93 W/(m K), as a mean over directions. That and the figures below may be far off, and count as no values. In our tests, crystals that were too anharmonic mostly came out at 0.4 to 0.9 times their measured conductivities, but CuI at 4 times. The force constants were fitted to the forces in 78 randomly displaced supercells, with Born charges found by perturbation theory with r²SCAN.", "By direction, the solution came to 1.20 W/(m K) along a, 1.04 along b and 0.55 along c.", "The heat capacity is 2.32 MJ/(m³ K). In displacements as large as classical thermal motion's, the cubic forces are 16% of the harmonic ones. The strongest bonds set that figure, which says little of a loosely held atom. Over all the modes, most of which carry little heat, the phonons' widths are on average 11.1% of their frequencies, and would be 3.4% without four-phonon scattering. Four-phonon collisions make 37% of the scattering of those that carry the heat.", "Half of the heat is carried by phonons below 57 cm⁻¹, and nine tenths below 513, in a spectrum that reaches 793 and whose widest gap runs from 696 to 761. Half is carried by free paths of over 1.3 nm, in modes that hold 3.9% of the heat capacity. Half is carried by phonons that are faster than 1.8 km/s, and half by those that live longer than 1.2 ps. These medians follow whichever modes still carry the heat, so more scattering can raise them. Those figures are of the mean over directions. In the worst one, half of the heat is carried by modes that hold 1.3% of the heat capacity, and the carriers' velocities have a median component that way of 0.97 km/s, and their lifetimes a median of 1.00 ps. In the best, those are 1.9%, 2.1 km/s and 0.69 ps.", "By frequency, in steps of 100 cm⁻¹ from zero, the shares of the heat are 54, 15, 6, 12, 3, 5 and 5%. By branch, counted from the lowest at each wavevector, the first 6 carry 12, 19, 17, 1, 1 and 0%, and the other 48 together 49%.", "These are the 8 modes with the largest shares of the heat on this mesh of 490 wavevectors, each with its number of equivalent wavevectors, its frequency, speed and lifetime, and their joint share: branch 3 at q = (1/7, 0, 0), ×2, 32 cm⁻¹, 4.2 km/s, 8.4 ps, 3.6%; branch 3 at q = (1/7, 0, 1/7), ×4, 35 cm⁻¹, 3.8 km/s, 5.5 ps, 3.5%; branch 2 at q = (0, 1/5, 0), ×2, 15 cm⁻¹, 2.4 km/s, 23 ps, 2.9%; branch 2 at q = (1/7, 1/5, 0), ×4, 24 cm⁻¹, 2.5 km/s, 11 ps, 2.7%; branch 3 at q = (1/7, 1/5, 1/7), ×8, 39 cm⁻¹, 2.7 km/s, 3.5 ps, 2.0%; branch 2 at q = (1/7, 0, 0), ×2, 15 cm⁻¹, 2.2 km/s, 17 ps, 1.9%; branch 3 at q = (1/7, 1/5, 0), ×4, 38 cm⁻¹, 3.3 km/s, 3.8 ps, 1.7%; branch 3 at q = (0, 1/5, 1/7), ×4, 31 cm⁻¹, 3.1 km/s, 4.0 ps, 1.6%. The modes nearest Γ also stand for the longer waves that the mesh misses, so their shares, and those of the lowest frequencies, depend on the mesh. The four-phonon rates are sampled at random, so the lifetime and share of a mode that is scattered mostly that way can be far off.", "It would be 55% higher without four-phonon scattering, the same with one isotope of each element, and 1% lower by relaxation times, which treat every collision as resisting the flow. Tunnelling between modes gives 45% of it, or 0.41 W/(m K), which is left out of the shares of the heat above. Our own correction for the longest sound waves, which phono3py's mesh samples poorly, gives 6% of the conductivity. In grains of 100 nm, whose walls scatter every phonon, it is 0.89 W/(m K), or 96% as much. That includes 0.41 W/(m K) of tunnelling, which was calculated again with the walls' scattering added to the modes' widths. Of the heat in those grains, tunnelling aside, half is carried below 87 cm⁻¹ and nine tenths below 518, and the lowest three branches carry 45%. With tunnelling, the conductivity within such a grain is 1.14 W/(m K) along a, 0.99 along b and 0.54 along c. Tunnelling isn't calculated again for the mean values without four-phonon scattering and with one isotope of each element, but is held at 0.41 W/(m K).", "By the fitted force constants, the lowest optical mode at Γ is 51 cm⁻¹, with 51% of its kinetic energy on F (30% on F3 and 17% on F2), 34% on As and 14% on Zn; and the lowest mode of the waves that double the cell, at q = (0, 1/2, 1/2), is 24 cm⁻¹, with 48% of its kinetic energy on F (23% on F3 and 13% on F2), 34% on Zn and 18% on As. Under 40 cm⁻¹ the fit can be off by tens of cm⁻¹, and can hide a weak instability. A mode can be low because its atoms are heavy, so these shares needn't show which atom is held most loosely.", "At 300 K its phonons are strongly damped. Heat then also shifts their frequencies, which is left out, and can change the value by a third or more.", "A separate calculation of its harmonic spectrum, by frozen waves, found no imaginary mode at its own wavevectors."]}, "run_times": {"this_property": ["Drawing of randomly displaced supercells: 2 s on 4 vCPUs (Intel Xeon).", "r²SCAN single point, 40 runs: from 7 s (72 atoms, 4 k-points) to 22 s (90 atoms, 9 k-points) on 16 vCPUs, summing to 7.4 min.", "r²SCAN single point, 42 runs: from 14 s (54 atoms, 4 k-points) to 27 s (90 atoms, 2 k-points) on 4 vCPUs (AMD EPYC), summing to 14 min.", "r²SCAN DFPT permittivity and Born charges with their ground state (18 atoms, 48 k-points, further k-points of its own for the field's response): 17 s on 16 vCPUs (AMD EPYC).", "phono3py and FourPhonon, phonon Boltzmann transport with three-phonon scattering and randomly sampled four-phonon processes, after a fit of force constants to given forces (18 atoms, 490 three-phonon q-points): 3.8 min on 16 vCPUs (Intel Xeon).", "Together these used 4.0 vCPU-hours."]}}